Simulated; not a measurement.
{"formula": "Rb6GeBr8", "space_group": "R-3", "property": "relaxed structure and formation energy", "method": {"name": "r²SCAN+rVV10", "program": "dft"}, "notes": ["A learned potential took the relaxation's first steps, and DFT finished it. No distortion of lower symmetry was looked for, except any that an order of spins or orbitals brings, so the crystal may be unstable against one.", "The hull is built from a list of measured and predicted phases of these elements, in the same method. Most of those were relaxed by a learned potential and then loosely by DFT, which in a few left the potential's cell as it was.", "A label such as Br1 counts that element's sites, in the structure's order.", "The formation energy is relative to bcc Rb, diamond Ge and solid Br₂.", "Our list of phases has no other structure of this formula, so none was compared.", "The gap of a halide in r²SCAN+rVV10 is typically 25 to 35% too narrow, by our tests."], "structure": {"cell": {"a": 9.857, "c": 19.663}, "sites": [["Rb", "18f", 0.0181, 0.4057, 0.9196], ["Ge", "3a", 0, 0, 0], ["Br", "6c", 0, 0, 0.3449], ["Br", "18f", 0.0087, 0.2413, 0.0825]], "relaxed_in": "r²SCAN+rVV10", "before_relaxation": {"source": "a calculated one from the Alexandria database", "space_group": "R-3", "cell": {"a": 10.153, "c": 20.131}, "sites": [["Rb", "18f", 0.0211, 0.4016, 0.9201], ["Ge", "3a", 0, 0, 0], ["Br", "6c", 0, 0, 0.3439], ["Br", "18f", 0.0115, 0.2384, 0.0821]]}}, "values": {"formation_energy_eV_per_atom": -1.69, "energy_above_hull_meV_per_atom": 33, "cohesive_energy_eV_per_atom": 3.08, "band_gap_eV": 3.95, "gap_is_direct": false, "least_direct_gap_eV": 4.02, "density_g_per_cm3": 3.69, "volume_Å3_per_atom": 36.77, "magnetic_order": "none", "dimensions_of_bonding": 3, "is_polar": false, "nearest_neighbours_Å": {"Ge–Br": 2.84, "Rb–Br": 3.39}, "neighbours": {"Rb": "7 Br at 3.39 to 3.62 Å", "Ge": "6 Br at 2.84 Å [GeBr₆ octahedron]", "Br1": "6 Rb (3 at 3.40 and 3 at 3.45 Å)", "Br2": "1 Ge at 2.84 Å and 5 Rb at 3.39 to 3.62 Å"}, "shortest_distances_of_other_pairs_Å": {"Rb–Rb": 3.78}, "lowest_mixture_of_other_formulas": [{"formula": "Rb4GeBr6", "space_group": "R-3c", "share_of_atoms": 0.733, "formation_energy_eV_per_atom": -1.627, "structure_is_by_analogy": true}, {"formula": "RbBr", "space_group": "Pm-3m", "share_of_atoms": 0.267, "formation_energy_eV_per_atom": -1.985, "structure_is_from": "the Materials Project"}], "energy_above_that_mixture_meV_per_atom": 33}, "notes_on_the_results": {"notes": ["The RbBr in the mixture lies 3 meV per atom below its usual form, which is in space group Fm-3m (COD 9009737).", "No moments survive from a start with parallel spins.", "The band gap is indirect, from the zone-boundary point k = (0, 0, 1.5) to the zone-boundary point k = (0.5, 0, 0.5). The least direct gap lies at a point near k = (0.32, 0.09, 0.38). Here k is in the reciprocal axes of the conventional cell."], "on_the_method": {"known_error": "On compounds with a large volume per atom in our tests, it missed measured formation enthalpies by 0.06 eV per atom and volumes by 1.7% on average. Its competing phases and elements may have used any of our builds. Put on one zero, their energies agreed within 0.13 meV per atom in nine of ten, but about one magnetic run in fifty ended in another state."}}, "run_times": {"relaxation_and_ground_state": ["The learned potential PET-MAD, first guess at the structure, which DFT may not use (15 atoms): 13 s on 4 vCPUs (AMD EPYC).", "r²SCAN+rVV10 single point (15 atoms, 3×3×3 k-mesh, spin-polarised): 7 s on 16 vCPUs (Intel Xeon).", "r²SCAN+rVV10 relaxation, 2 runs (15 atoms): 7 s (3×3×3 k-mesh, 5 steps) and 15 s (80 k-points, 2 steps) on 16 vCPUs (Intel Xeon).", "r²SCAN+rVV10 single point with band energies, 3 runs (15 atoms, 3×3×3 k-mesh): from 10 s (bands at 44 k-points) to 11 s (bands at 33 k-points) on 16 vCPUs (Intel Xeon), summing to 31 s.", "Together these used 17 vCPU-minutes."]}}